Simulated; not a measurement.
{"formula": "MgV5O12", "space_group": "P1", "property": "magnetic ground state among collinear orders", "method": {"name": "r²SCAN+U (U = 1 eV on V)", "program": "dft", "known_error": "On oxides and halides with a U in our tests, it told rightly whether a magnet has a net moment or is an antiferromagnet in 158 of 184, missed measured ordered moments by 0.3 μB on average, and gave an order to 10 of 11 that really have none."}, "notes": ["The moments are spins alone, and a site's is that within a sphere whose radius is about 0.4 of its atom's shortest bond.", "A label such as V1 counts that element's sites, in the structure's order.", "In our tests on oxides, the gap in r²SCAN with a U missed measured ones by 0.5 eV on average, and was about as often too wide as too narrow."], "caution": "Some of these results are doubtful; see the notes after them.", "values": {"magnetic_order": "ferromagnetic", "kind_of_order_is_decided_in_this_method": false, "net_moment_μB_per_formula_unit": 3.0, "magnetisation_T": 0.14, "site_moments_μB": {"V1": 1.49, "V2": 0.16, "V3": 0.1, "V4": 0.59, "V5": 0.04, "O2": -0.06, "O6": -0.03, "O7": -0.03, "O12": -0.05}, "list_of_orders": [{"order": "parallel spins", "energy_meV_per_magnetic_atom": 0}, {"order": "spins opposed in none of the V1–V4 pairs at 3.32 Å, none at 4.84 Å, all at 5.25 Å and none at 5.44 Å", "energy_meV_per_magnetic_atom": 0.8}, {"order": "spins opposed in none of the V1–V4 pairs at 3.32 Å, all at 4.84 Å, all at 5.25 Å and all at 5.44 Å", "energy_meV_per_magnetic_atom": 3.3}, {"order": "spins opposed in none of the V1–V4 pairs at 3.32 Å, none at 4.84 Å, none at 5.25 Å and all at 5.44 Å", "energy_meV_per_magnetic_atom": 3.5}, {"order": "spins opposed in all of the V1–V4 pairs at 3.32 Å, all at 4.84 Å, all at 5.25 Å and none at 5.44 Å", "energy_meV_per_magnetic_atom": 49}]}, "structure": {"cell": {"a": 5.759, "b": 6.67, "c": 6.745, "alpha": 84.28, "beta": 74.38, "gamma": 75.24}, "sites": [["Mg", "1a", 0.0014, 0.0008, -0.0016], ["V", "1a", 0.4837, 0.834, 0.169], ["V", "1a", 0.4938, 0.3068, 0.2851], ["V", "1a", 0.5095, 0.7052, 0.6919], ["V", "1a", 0.9874, 0.1233, 0.4794], ["V", "1a", 0.9986, 0.5306, 0.8773], ["O", "1a", 0.0078, 0.3043, 0.9966], ["O", "1a", 0.1411, 0.9598, 0.2598], ["O", "1a", 0.2046, 0.2917, 0.4307], ["O", "1a", 0.3023, 0.5413, 0.7406], ["O", "1a", 0.4031, 0.8795, 0.8806], ["O", "1a", 0.4737, 0.5435, 0.1648], ["O", "1a", 0.5272, 0.8139, 0.4586], ["O", "1a", 0.6074, 0.1016, 0.1224], ["O", "1a", 0.6916, 0.274, 0.4471], ["O", "1a", 0.8069, 0.5593, 0.7058], ["O", "1a", 0.8736, 0.7256, 0.0451], ["O", "1a", 0.9925, 0.9945, 0.7007]], "relaxed_in": "r²SCAN+U (U = 1 eV on V)", "starting_structure": "a calculated one from the Materials Project"}, "ground_state": {"method": "r²SCAN+U", "program": "dft", "energy_above_hull_meV_per_atom": 39}, "notes_on_the_results": {"notes": ["By their coarse meshes of k-points, the list's energies can be several meV off.", "The magnetic order is undecided, since the lowest states are too close to rank with confidence. One of them has opposed spins and no net moment, and the values are for another. The pairs that O bridges at over 140° are V–O–V at 3.34 Å (141 to 142°) and 3.51 Å (149°).", "This is the lowest state found from 18 collinear starts. The list's distances and energies, per magnetic atom, are from rougher runs with fewer k-points, on the structure relaxed from parallel spins. With the full k-points, and relaxed only where that promised a gain, the best other state lies 0.8 meV per magnetic atom higher. The gap depends on the order: in r²SCAN+U and on the same k-points, another state, with opposed spins and no net moment, has a gap that is 0.06 eV wider. In the rougher runs, an opposed order at +3.9 meV per magnetic atom has a gap in r²SCAN+U that is 0.20 eV wider than parallel spins'. The list leaves out further states, from +3.7 up. The atoms that count as magnetic here are 2/5 of the V.", "The electrons with a U may settle in several states, and this is the lowest that a search found in this cell."]}}